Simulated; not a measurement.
{"step": "Pt(CH2CHCH2)2* → Pt(CH2CHCH2)* + CH2CHCH2*", "covered_by": "CH2CHCH2*, 6 in the cell, or 3.8 a nm²", "face": "PtSi(011)", "about": "Part of a network of reactions for the thermal atomic layer deposition of PtSi on itself. The slab was cut from the crystal at rev-vdW-DF2's lattice (a = 5.657, b = 3.626, c = 5.967 Å), and is 8.2 Å thick, with its lowest 50% of atoms held and Si outermost. In rev-vdW-DF2 it had the lowest surface energy of 37 endings of 9 low-index faces that aren't polar, each in its smallest cell, at chemical potentials midway between those of the film's equilibria with its two neighbouring solids. In rev-vdW-DF2's tests of this slab with Cl, CO and an adatom, a finer k-mesh than the energies' moved an energy of adsorption by up to 0.02 eV (1.4%), and more held layers by 0.11 eV (9.7%), where the percentages are of those energies' mean size.", "method": "Plane-wave PAW DFT in our DFT code. rev-vdW-DF2 made the structures and vibrations, from starts that learned potentials proposed, and r²SCAN+rVV10, optB88-vdW and RPBE are single points on those structures. optB88-vdW is close kin to rev-vdW-DF2, so their agreement shows little. RPBE has no dispersion, so it binds large fragments too weakly, to the slab and to each other. A star marks what is adsorbed. Energies are electronic, with no zero-point energy unless they say so. PET-MAD ran with D3 dispersion. The slab is Pt48Si48, with its lowest 48 atoms held, in a cell of 1.58 nm² by 25 Å, with a dipole correction. Its k-mesh is 2×2 shifted for structures and 2×2 shifted for energies, which are extrapolated from a Gaussian smearing of 0.2 eV. Each energy had a search for lower electronic states. rev-vdW-DF2's also tested for a magnet, and the other methods have spin only where it found one. In a bond or a structure the slab's atoms are marked (s) and the layer's (l), and z is from the slab's highest atom under the layer alone. Atoms count as bonded within 1.22 times the sum of their covalent radii plus 0.1 Å, and hollows of different stacking aren't told apart. Wavenumbers are with the slab held still, so by the reduced mass the stretch of a bond to one of its atoms is too low, by up to about half where that atom is much the lighter. The layer is held still too, so the stretch of a heavy atom's bond to one of its light atoms can be several times too low. The layer's copies are spectators, and whatever the equation names is added to them. Every structure has that same count, which stay whole on the slab but are arranged anew, and its energy is taken against the layer alone, as its own search arranged it, which needn't be the lowest way. What is added can squeeze the spectators into the rest of a small cell, which can cost more than on a wide face at this coverage. Only a metal atom that is added, bare or in a complex, may bond to spectators, and not if one of its ligands is their like. Any other bond to one counts as another species, and so as another step. Whether such a layer would form, or last at a process's temperature, isn't tested here. Each reactant and product is at its lowest found, in a cell of its own with the whole layer. But Pt(CH2CHCH2)2* was sought by landing the free molecule, so a lower form may lie behind a barrier. A path may pass through such a form, and the values still count from the given one.", "the_layer_alone_in_rev-vdW-DF2": {"copies_by_their_bonds": {"C to 1 Si": 4, "C to 1 Pt; C to 1 Si (×2)": 2}}, "search": "The learned potential PET-MAD began 32 scans, tried tops in 32 further arrangements of the spectators, and refined the lowest. DFT tried 4 of its lowest paths, and a lower one may exist. Moves between sites, of the spectators too, are taken to be faster than the step.", "known_errors": ["Against 15 barriers of small molecules on Ru, Rh, Ir and NiAl, derived from measurements (three are those of functionals that match molecular beams, one of them RPBE), the mean absolute error was 0.41 eV (46% of the mean size) in rev-vdW-DF2, 0.50 (55%) in r²SCAN+rVV10, 0.35 (39%) in optB88-vdW and 0.16 (18%) in RPBE. On average rev-vdW-DF2 put the 7 from the gas 0.56 eV (77%) too low, the 5 splittings on the surface 0.29 eV (31%) too low and the 3 recombinations 0.28 eV (22%) too high. In rev-vdW-DF2, 29 differences between them of over 0.2 eV (0.87 on average) were 58% off, and 86% had the right sign. So rev-vdW-DF2 missed our pass mark (0.2 eV and 25%, with differences under 50% off and 85% right in sign). RPBE met it. Trends between faces are barely tested. No measured case had a halogen, a precursor or a large ligand, or was on Mo or a silicide.", "In all 26 whole reactions that were checked against tabulated enthalpies (of metal halides, carbonyls and RuO₄), all four methods put the way from the gaseous precursor to the film too far uphill, by a mean 1.6 to 1.9 eV a molecule (47% to 57% of the mean size). Their spread doesn't show this error, and how it's shared among the steps is unknown.", "That check is of clean faces. Among spectators only two values were checked, water's binding among O on Ru and CO's barrier to burning among O on Rh (with 0.44 of a layer, against the measured 0.5), and the mean absolute error was 0.18 eV (20% of the mean size) in rev-vdW-DF2, 0.33 (37%) in r²SCAN+rVV10, 0.18 (21%) in optB88-vdW and 0.27 (30%) in RPBE. These are too few for a pass.", "A lower arrangement may exist. A fragment that is no step's reactant has seldom had such a start.", "Of 161 random states and tops on covered faces, a search twice as long from another seed found one lower by over 0.1 eV for 29 (18%), by 1.12 eV at most, and only a higher one for 25. It found one for 1 of the 2 that had none.", "In 14 random cases with no spin in the narrower cells, VASP's r²SCAN+rVV10 gave the saddles' heights over their two ends within 0.008 eV of this program's on average (1.0% of their mean size), and 0.04 eV at worst."], "outcome": "On the lowest proposed path DFT found no saddle, and its products relaxed straight back to the reactants. The path may rise further, so the barrier is a lower bound for it. The top is no stationary point: DFT relaxed it with its reacting coordinates held where PET-MAD's path was highest, and with springs on any other bond within the adsorbate that was about to part.", "top_above_the_reactants_eV": {"covered": {"rev-vdW-DF2": 0.44, "r²SCAN+rVV10": 0.52, "optB88-vdW": 0.34, "RPBE": 0.25, "range": "0.27 eV, 70% of their mean size (0.18 eV without RPBE)"}, "clean": {"rev-vdW-DF2": 0.56, "r²SCAN+rVV10": 0.57, "optB88-vdW": 0.51, "RPBE": 0.4}}, "top_above_the_free_molecule_eV": {"covered": {"rev-vdW-DF2": -1.92, "r²SCAN+rVV10": -2.1, "optB88-vdW": -2.45, "RPBE": -0.31, "range": "2.14 eV, 126% of their mean size (0.53 eV without RPBE)", "signs": "agree"}, "clean": {"rev-vdW-DF2": -3.32, "r²SCAN+rVV10": -3.88, "optB88-vdW": -3.42, "RPBE": -2.01}}, "rates": {"about": "By transition-state theory, at kT/h over the highest in free energy of the top and the two sides, with no tunnelling, diffusion or count of equivalent paths. Where two fragments meet, a constant is per site, and is to be multiplied by both coverages. The adsorbate's atoms vibrate harmonically on a rigid slab, with imaginary modes and those under 50 cm⁻¹ raised to that, which understates the entropy of what is loosely bound. They leave out the layer's own vibrations and the entropy of its arrangements. The products apart have no energy here, so no rise to them is counted.", "°C": [200, 300, 400], "forward": {"rev-vdW-DF2_zero_point_change_to_the_top_eV": -0.04, "rev-vdW-DF2_prefactor_over_the_top_at_300_°C_per_s": "1.5e+13", "log10_rate_constant_per_s": {"rev-vdW-DF2": [8.8, 9.7, 10.2], "r²SCAN+rVV10": [8.0, 8.9, 9.6], "optB88-vdW": [10.0, 10.6, 11.0], "RPBE": [10.9, 11.4, 11.7], "range": [2.9, 2.5, 2.1], "range_without_RPBE": [2.0, 1.7, 1.4]}}, "from_the_gas": {"about": "Of an ideal gas that is trapped at every collision, and then either leaves or takes this step, on 15 sites a nm². It assumes a free way to where the path begins, which may be a ready hole in the layer, so the real chance may be orders of magnitude lower.", "collisions_per_site_and_s_at_10_Pa": [4800.0, 4400.0, 4100.0], "log10_chance_per_collision_if_the_way_in_is_free": {"rev-vdW-DF2": [0.0, 0.0, 0.0], "r²SCAN+rVV10": [0.0, 0.0, 0.0], "optB88-vdW": [0.0, 0.0, 0.0], "RPBE": [-2.5, -2.9, -3.2], "range": [2.5, 2.9, 3.2], "range_without_RPBE": [0.0, 0.0, 0.0]}}}, "in_rev-vdW-DF2": {"apart": {"Pt(CH2CHCH2)2*": "Pt to 2 Pt and 1 Si; C to 1 Si (×2)"}, "along_the_path": {"before": {"eV_against_the_top_on_the_structures_mesh": -0.42, "parting_Pt1–C2_Å": 2.2, "bonded": "Pt to 2 Pt and 1 Si; C to 1 Si (×2)"}, "top": {"eV_against_the_top_on_the_structures_mesh": 0.0, "parting_Pt1–C2_Å": 4.04, "bonded": "Pt to 2 Pt and 1 Si; C to 1 Si (×2)"}}, "at_the_top": {"bonds_to_the_slab_Å": {"Pt1–Si(s)": [2.33], "Pt1–Pt(s)": [2.7, 2.77], "C7–Si(s)": [1.91], "C15–Si(s)": [1.93]}, "own_bonds_Å": {"C2–C5": 1.34, "C5–C7": 1.49, "Pt1–C10": 2.16, "Pt1–C13": 2.19, "C10–C13": 1.41, "C13–C15": 1.5}, "bader_charge_e": -1.61, "bader_charges_e": {"Pt1": -0.4, "C2": -0.07, "C5": -0.03, "C7": -0.65, "C10": -0.1, "C13": -0.04, "C15": -0.61}, "work_function_eV": {"the_layer_alone": 4.15, "with_it": 4.18}, "wavenumbers_cm-1": "55 76 91 95 106 114 132 143 165 242 245 327 362 374 410 514 562 660 695 726 735 871 876 893 923 961 979 1014 1041 1100 1119 1167 1176 1219 1287 1360 1362 1390 1399 1464 1625 2888 2910 2942 2966 3006 3017 3025 3031 3104 3111", "to_the_nearest_spectators_Å": ["H4–H(l) 2.16", "Pt1–H(l) 2.31", "H14–H(l) 2.40"], "structure_Å": "Pt1 0.00 0.00 1.27; C2 -0.44 -3.54 3.16; H3 -0.15 -2.54 3.49; H4 0.17 -4.37 3.52; C5 -1.50 -3.75 2.37; H6 -1.76 -4.77 2.07; C7 -2.40 -2.67 1.89; H8 -3.42 -2.81 2.30; H9 -2.05 -1.68 2.22; C10 0.57 0.76 3.22; H11 1.08 -0.04 3.76; H12 -0.28 1.21 3.74; C13 1.27 1.50 2.24; H14 2.28 1.16 1.97; C15 1.02 2.94 1.87; H16 1.84 3.56 2.28; H17 0.07 3.31 2.30; Pt(s) -0.81 -1.33 -1.02; Pt(s) 0.74 1.12 -1.07; Si(s) -1.83 1.02 0.25; Si(s) -2.70 -2.55 0.01; Si(s) 0.90 3.34 -0.02; H(l) 1.72 -5.33 2.35; H(l) 1.70 -1.51 1.70; H(l) 4.51 1.08 2.83"}}, "doubts": ["The barrier to getting through the layer from the gas has no estimate here, and may be what limits this step."], "run_times": ["a search for a fragment's layers with the learned potential PET-MAD (208 atoms): 12,442 s on 16 vCPUs (AMD EPYC).", "anneals by molecular dynamics, and relaxations with a learned potential, and not DFT (144 atoms): 141 s on one shared H100.", "relaxations with a learned potential, and not DFT (144 atoms): 2 s on one shared H100.", "rev-vdW-DF2 relaxation of a slab in our DFT code, 5 runs (144 atoms): 504 to 776 s each on 16 vCPUs (AMD EPYC, Intel Xeon).", "rev-vdW-DF2 single point on a slab in our DFT code, with a search for lower electronic states, 4 runs (144 to 161 atoms): 60 to 740 s each on 16 vCPUs (AMD EPYC, Intel Xeon).", "a search for a fragment's poses with the learned potential PET-MAD (113 atoms): 1,345 s on 16 vCPUs (AMD EPYC).", "a search for a step's saddles with the learned potential PET-MAD, 2 runs (113 to 161 atoms): 1,325 to 4,329 s each on 16 vCPUs (Intel Xeon).", "a search for a fragment's poses among spectators with the learned potential PET-MAD (161 atoms): 3,132 s on 16 vCPUs (Intel Xeon).", "rev-vdW-DF2 search for a saddle and its ends in our DFT code, with the learned potential PET-MAD choosing the steps (161 atoms): 2,492 s on 16 vCPUs (Intel Xeon).", "r²SCAN+rVV10 single point on a slab in our DFT code, with a search for lower electronic states, 2 runs (144 to 161 atoms): 285 to 364 s each on 16 vCPUs (AMD EPYC, Intel Xeon).", "optB88-vdW single point on a slab in our DFT code, with a search for lower electronic states, 2 runs (144 to 161 atoms): 73 to 124 s each on 16 vCPUs (AMD EPYC, Intel Xeon).", "RPBE single point on a slab in our DFT code, with a search for lower electronic states, 2 runs (144 to 161 atoms): 56 to 58 s each on 16 vCPUs (AMD EPYC, Intel Xeon).", "rev-vdW-DF2 force constants of an adsorbate by finite differences in our DFT code, 3 runs (161 atoms): 1,320 to 2,884 s each on 16 vCPUs (Intel Xeon)."]}